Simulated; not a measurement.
{"formula": "BaAg2GeTeS3", "space_group": "P1", "property": "orbital make-up of the electronic states", "method": {"name": "r²SCAN+rVV10, with Löwdin's projections of the states", "program": "our DFT code", "known_error": "In our tests on 61 crystals, our DFT code and VASP agreed within 0.05 eV on a centre and 1 point on a share nine times in ten, but another choice of orbitals often changes a share by 10 to 60% of itself, and typically moves a centre by 0.1 eV, or by 0.3 for an early metal's d and 0.7 for a metal's p."}, "notes": ["Our DFT code projects the states on free atoms' orbitals, made orthogonal by Löwdin's method, and our own script averages over energy, so counts and shares are approximate.", "A shell's centre is the mean energy of the middle 80% of its filled states, over all its element's atoms, and its marks are the means around their 10% and 90% points. Its count includes its share of the bonds, so a formally empty shell has one too.", "The shares of the highest filled and the lowest empty state are means over any states that are degenerate with them. Those within 0.3 eV can differ, since a flatter band nearby can outweigh that state.", "The rest of the states lies in shells that aren't named, such as most elements' outer s, or in no orbital, as between the atoms. Most metals' empty p shells aren't projected on, so their neighbours' counts and shares take in part of that weight.", "The empty d shell of Ba is projected on for the shares, and not for the counts.", "The d shell of Ba is wide enough to take in part of the neighbours' states, so its weight in the filled states can be too high.", "These states are calculated without spin–orbit coupling, which would split Ba 5p and Te 5p.", "The remaining notes are on the crystal's structure and ground state.", "r²SCAN+rVV10 puts Cu's and Ag's filled d levels too high, so such a compound's gap is typically 0.6 to 1.1 eV too narrow, and can close."], "values": {"filled_shells": {"Ag 4d": {"electrons_per_atom": 9.8, "centre_eV": -4.26, "lower_mark_eV": -5.3, "upper_mark_eV": -2.7}, "Ba 5p": {"electrons_per_atom": 6.0, "centre_eV": -13.62, "lower_mark_eV": -14.1, "upper_mark_eV": -12.9}, "Ge 4s": {"electrons_per_atom": 1.2, "centre_eV": -10.96, "lower_mark_eV": -15.1, "upper_mark_eV": -7.4}, "Ge 4p": {"electrons_per_atom": 2.3, "centre_eV": null, "lower_mark_eV": null, "upper_mark_eV": -3.2}, "Te 5s": {"electrons_per_atom": 1.8, "centre_eV": -11.5, "lower_mark_eV": -12.5, "upper_mark_eV": -7.1}, "Te 5p": {"electrons_per_atom": 4.7, "centre_eV": -2.97, "lower_mark_eV": -5.8, "upper_mark_eV": -1.3}, "S 3p": {"electrons_per_atom": 4.9, "centre_eV": -3.63, "lower_mark_eV": -6.3, "upper_mark_eV": -1.6}}, "shares_within_0.3_eV_of_the_valence_band_top_percent": {"S 3p": 46, "Ag 4d": 24, "Te 5p": 23, "Ge 4p": 1, "Ba 5d": 1, "the rest": 4}, "shares_within_0.3_eV_of_the_conduction_band_bottom_percent": {"Ge 4s": 25, "S 3p": 25, "Ba 5d": 22, "Te 5p": 11, "Ag 4d": 3, "Ge 4p": 2, "the rest": 12}, "shares_of_the_highest_filled_state_percent": {"S 3p": 48, "Ag 4d": 24, "Te 5p": 23, "Ge 4s": 1, "Ba 5d": 1, "the rest": 3}, "shares_of_the_lowest_empty_state_percent": {"Ge 4s": 26, "Ba 5d": 25, "S 3p": 24, "Te 5p": 10, "Ag 4d": 4, "Ge 4p": 1, "the rest": 11}}, "structure": {"cell": {"a": 6.277, "b": 6.355, "c": 6.509, "alpha": 112.88, "beta": 114.03, "gamma": 98.78}, "sites": [["Ag", "1a", 0, 0, 0], ["Ag", "1a", 0.4074, 0.3532, 0.0298], ["Ba", "1a", 0.2233, 0.6607, 0.5462], ["Ge", "1a", 0.6632, 0.1142, 0.4728], ["Te", "1a", 0.0145, 0.497, 0.9019], ["S", "1a", 0.3162, 0.1445, 0.4726], ["S", "1a", 0.6607, 0.1095, 0.1278], ["S", "1a", 0.7252, 0.79, 0.5029]], "relaxed_in": "r²SCAN+rVV10", "starting_structure": "a calculated one from the Open Quantum Materials Database"}, "ground_state": {"method": "r²SCAN+rVV10", "program": "our DFT code", "energy_above_hull_meV_per_atom": 50, "magnetic_order": "none"}, "notes_on_the_results": {"notes": ["Part of Ge 4p lies far down, among the s bands, which pull its lower mark down to −13.8 eV, and can pull its centre too, which comes out at −7.08 eV, so neither is given as a value.", "Energies are from the valence-band top, and states are counted down to −12 eV, or −17 for Ba 5p, Ge 4s, Ge 4p, Te 5s, Te 5p and S 3p. A shell may have gaps between its marks, so its centre is a mean and needn't be a level. Weight in a distant band can pull a mark far out, and the centre too.", "The highest energy at which Ba 5p holds most of the states is −12.91 eV, with no empty range between that and the next filled states."]}, "run_times": {"this_property": ["Our DFT code, r²SCAN+rVV10 single point with density of states, 2 runs (8 atoms, 6×6×6 k-mesh, 1,210-point k-mesh for the density of states): 79 to 86 s each on 16 vCPUs (AMD EPYC).", "Of these, the runs added for the analysis of the shells (methods run: r²SCAN+rVV10) used 21 vCPU-minutes.", "Of these, the runs added for the analysis of the band edges (methods run: r²SCAN+rVV10) used 23 vCPU-minutes.", "A calculation may also rest on runs that weren't added for it."]}}